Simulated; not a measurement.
{"step": "SiF2CH3* → SiFCH3* + F*", "face": "MnP-type RhSi(011)", "about": "Part of a network of reactions for the thermal atomic layer deposition of RhSi on itself. The slab was cut from the crystal at rev-vdW-DF2's lattice (a = 5.570, b = 3.107, c = 6.393 Å), and is 7.0 Å thick, with its lowest 50% of atoms held and Si outermost. In rev-vdW-DF2 it had the lowest surface energy of 38 endings of 9 low-index faces that aren't polar, each in its smallest cell, at chemical potentials midway between those of the film's equilibria with its two neighbouring solids. In rev-vdW-DF2's tests of this slab with Cl, CO and an adatom, a finer k-mesh than the energies' moved an energy of adsorption by up to 0.02 eV (1.2%), and more held layers by 0.05 eV (3.8%), where the percentages are of those energies' mean size. The film is taken to be this form of the crystal, though it may grow in another, or be amorphous.", "method": "Plane-wave PAW DFT in our DFT code. rev-vdW-DF2 made the structures and vibrations, from starts that learned potentials proposed, and r²SCAN+rVV10, optB88-vdW and RPBE are single points on those structures. optB88-vdW is close kin to rev-vdW-DF2, so their agreement shows little, and RPBE has no dispersion, so it binds large fragments too weakly. A star marks what is adsorbed. Each fragment is alone in its cell on a clean face, where a film that grows is crowded and rough. Energies are electronic, with no zero-point energy unless they say so. The slab is Rh48Si48, with its lowest 48 atoms held, in a cell of 1.58 nm² by 25 Å, with a dipole correction. Its k-mesh is 2×2 shifted for structures and 2×2 shifted for energies, which are extrapolated from a Gaussian smearing of 0.2 eV. Each energy had a search for lower electronic states. rev-vdW-DF2's also tested for a magnet, and the other methods have spin only where it found one. Wavenumbers are with the slab held still, so by the reduced mass the stretch of a bond to one of its atoms is too low, by up to about half where that atom is much the lighter. Reactants and products are each at their lowest found, and apart, from runs that aren't among those timed here. Atoms count as bonded within 1.22 times the sum of their covalent radii plus 0.1 Å, and hollows of different stacking aren't told apart.", "search": "The learned potential PET-MAD began 18 scans and 40 guesses with the bonds half made, and refined the lowest, which it also tried at 24 other places. Another learned potential climbed from 32 copies of the lowest tops. DFT tried 4 of the lowest paths, and a lower one may exist. Moves between sites and conformers are taken to be faster than the step. One calculator jumped between all these structures, which is the likely cause of any warning on its trajectory's energy.", "known_errors": ["Against 15 barriers of small molecules on Ru, Rh, Ir and NiAl, derived from measurements (three are those of functionals that match molecular beams, one of them RPBE), the mean absolute error was 0.41 eV (46% of the mean size) in rev-vdW-DF2, 0.50 (55%) in r²SCAN+rVV10, 0.35 (39%) in optB88-vdW and 0.16 (18%) in RPBE. On average rev-vdW-DF2 put the 7 from the gas 0.56 eV (77%) too low, the 5 splittings on the surface 0.29 eV (31%) too low and the 3 recombinations 0.28 eV (22%) too high. In rev-vdW-DF2, 29 differences between them of over 0.2 eV (0.87 on average) were 58% off, and 86% had the right sign. So rev-vdW-DF2 missed our pass mark (0.2 eV and 25%, with differences under 50% off and 85% right in sign). RPBE met it. Trends between faces are barely tested. No measured case had a halogen, a precursor or a large ligand, or was on Mo or a silicide.", "A random 162 steps were searched again on PET-MAD alone, about three times as hard and from another seed. In rev-vdW-DF2 its top was over 0.1 eV lower (about 14% of a typical barrier) in 24, and that much higher in 11. Only 10 of the lower ones were converged saddles that lead to the products, and those were at most 0.5 eV lower.", "As a test of the program alone, VASP made r²SCAN+rVV10 single points on the same structures for 1099 steps of smaller fragments without spin. Its barriers differed from our DFT code's by a mean 0.004 eV (0.6% of their mean size), and by at most 0.03."], "outcome": "The top is a saddle that was converged on DFT's forces, with a negative curvature along its mode. DFT relaxations from its two sides gave the structures before and after it. Those could stop at 0.05 eV/Å, so either may be a shelf and no true minimum.", "top_above_the_reactants_eV": {"rev-vdW-DF2": 0.02, "r²SCAN+rVV10": 0.04, "optB88-vdW": 0.03, "RPBE": 0.06, "range": "0.04 eV, of values near zero (0.02 eV without RPBE)"}, "reaction_energy_eV": {"rev-vdW-DF2": -0.45, "r²SCAN+rVV10": -0.43, "optB88-vdW": -0.45, "RPBE": -0.51, "range": "0.08 eV, 17% of their mean size (0.02 eV without RPBE)", "signs": "agree"}, "rates": {"about": "By transition-state theory, at kT/h over the highest in free energy of the top and the two sides, with no tunnelling, diffusion or count of equivalent paths. Where two fragments meet, a constant is per site, and is to be multiplied by both coverages. The adsorbate's atoms vibrate harmonically on a rigid slab, with imaginary modes and those under 50 cm⁻¹ raised to that, which understates the entropy of what is loosely bound.", "°C": [200, 300, 400], "forward": {"rev-vdW-DF2_zero_point_change_to_the_top_eV": 0.0, "rev-vdW-DF2_prefactor_over_the_top_at_300_°C_per_s": "1.0e+12", "log10_rate_constant_per_s": {"rev-vdW-DF2": [11.8, 11.9, 11.9], "r²SCAN+rVV10": [11.6, 11.7, 11.7], "optB88-vdW": [11.7, 11.8, 11.8], "RPBE": [11.4, 11.5, 11.6], "range": [0.4, 0.4, 0.3], "range_without_RPBE": [0.2, 0.2, 0.2]}}, "backward": {"rev-vdW-DF2_zero_point_change_to_the_top_eV": 0.0, "rev-vdW-DF2_prefactor_over_the_top_at_300_°C_per_s": "9.3e+11", "log10_rate_constant_per_s": {"rev-vdW-DF2": [6.9, 7.8, 8.4], "r²SCAN+rVV10": [6.9, 7.8, 8.4], "optB88-vdW": [6.8, 7.7, 8.3], "RPBE": [5.8, 6.9, 7.6], "range": [1.1, 0.9, 0.8], "range_without_RPBE": [0.1, 0.1, 0.1]}}}, "in_rev-vdW-DF2": {"apart": {"SiF2CH3*": "Si to 1 Rh and 1 Si; F to 1 Si", "SiFCH3*": "Si to 2 Rh", "F*": "F to 1 Si"}, "along_the_path": {"before": {"eV_against_the_top_on_the_structures_mesh": -0.01, "parting_Si5–F7_Å": 1.82, "bonded": "Si to 1 Rh and 1 Si; F to 1 Si"}, "top": {"eV_against_the_top_on_the_structures_mesh": 0.0, "parting_Si5–F7_Å": 1.88, "bonded": "Si to 2 Rh and 1 Si; F to 1 Si"}, "after": {"eV_against_the_top_on_the_structures_mesh": -0.49, "parting_Si5–F7_Å": 3.25, "bonded": "Si to 2 Rh; F to 1 Si"}}, "at_the_top": {"bonds_to_the_slab_Å": {"Si5–Rh(s)": [2.33, 2.85], "Si5–Si(s)": [2.83], "F7–Si(s)": [1.86]}, "own_bonds_Å": {"C1–H2": 1.1, "C1–H3": 1.1, "C1–H4": 1.1, "C1–Si5": 1.87, "Si5–F6": 1.62, "Si5–F7": 1.88}, "bader_charge_e": -0.14, "bader_charges_e": {"C1": -0.72, "H2": 0.03, "H3": 0.04, "H4": 0.03, "Si5": 2.24, "F6": -0.86, "F7": -0.9}, "work_function_eV": {"clean": 4.84, "with_it": 4.78}, "d_band_centre_of_the_bonded_atoms_when_clean_eV": -2.06, "largest_move_of_a_slab_atom_Å": 0.16, "wavenumbers_cm-1": "22 85 99 141 186 196 219 247 259 349 434 681 765 771 827 1227 1388 1399 2931 3017 3040", "structure_Å": "C1 0.00 0.00 2.60; H2 -0.47 0.99 2.69; H3 0.33 -0.33 3.60; H4 -0.74 -0.72 2.21; Si5 1.53 0.05 1.52; F6 2.62 0.74 2.50; F7 1.90 -1.76 1.86; Rh(s) 2.33 -0.01 -0.66; Rh(s) -0.25 1.04 -0.48; Si(s) 2.14 -2.32 0.10"}}, "doubts": ["Some of these results are doubtful; see the notes after them."], "notes_on_the_results": {"doubts": ["On a rigid slab the saddle has no imaginary mode, so its lowest one is left out of the rates."]}, "run_times": ["a search for a fragment's poses with the learned potential PET-MAD (103 atoms): 470 s on 16 vCPUs (AMD EPYC).", "a search for a step's saddles with the learned potential PET-MAD (103 atoms): 735 s on 16 vCPUs (AMD EPYC).", "rev-vdW-DF2 search for a saddle and its ends in our DFT code, with the learned potential PET-MAD choosing the steps, 2 runs (103 atoms): 395 to 1,110 s each on 16 vCPUs (AMD EPYC).", "rev-vdW-DF2 relaxation of a slab in our DFT code (96 atoms): 34 s on 16 vCPUs (AMD EPYC).", "rev-vdW-DF2 single point on a slab in our DFT code, with a search for lower electronic states, 3 runs (96 to 103 atoms): 30 to 260 s each on 16 vCPUs (AMD EPYC).", "r²SCAN+rVV10 single point on a slab in our DFT code, with a search for lower electronic states, 2 runs (96 to 103 atoms): 138 to 201 s each on 16 vCPUs (AMD EPYC).", "optB88-vdW single point on a slab in our DFT code, with a search for lower electronic states, 2 runs (96 to 103 atoms): 26 to 40 s each on 16 vCPUs (AMD EPYC).", "RPBE single point on a slab in our DFT code, with a search for lower electronic states, 2 runs (96 to 103 atoms): 19 to 24 s each on 16 vCPUs (AMD EPYC).", "searches for saddles and their ends with a learned potential, and not DFT (103 atoms): 22 s on one shared H100.", "rev-vdW-DF2 force constants of an adsorbate by finite differences in our DFT code, 2 runs (103 atoms): 310 to 479 s each on 16 vCPUs (AMD EPYC)."]}